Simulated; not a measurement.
{"formula": "Cs2RbNpF8", "space_group": "I-4m2", "property": "orbital make-up of the electronic states", "method": {"name": "r²SCAN+U (U = 1 eV on Np), with Löwdin's projections of the states", "program": "dft", "known_error": "We haven't tested it with a U on an f shell, and without a U another choice of orbitals often changes a share by 10 to 60% of itself, and typically moves a centre by 0.1 eV, or by 0.3 for an early metal's d and 0.7 for a metal's p."}, "notes": ["The DFT code projects the states on free atoms' orbitals, made orthogonal by Löwdin's method, and our own script averages over energy, so counts and shares are approximate.", "A shell's centre is the mean energy of the middle 80% of its filled states, over all its element's atoms, and its marks are the means around their 10% and 90% points. Its count includes its share of the bonds, so a formally empty shell has one too.", "What a shell has below the lowest energy that is counted, as in the 2s bands of N, O and F, is left out, so its count can be short.", "Energies are from the valence-band top, and states are counted down to −12 eV, or −17 for Cs 5p and Rb 4p. A shell may have gaps between its marks, so its centre is a mean and needn't be a level. Weight in a distant band can pull a mark far out, and the centre too.", "The U lowers the filled states of the shell that it acts on and raises the empty ones, so these figures depend on its size.", "In reality the 5f states of Np are much changed by spin–orbit coupling and by correlation, which are left out, so their figures are only a rough guide.", "The shares of the highest filled and the lowest empty state are means over any states that are degenerate with them. Those within 0.3 eV can differ, since a flatter band nearby can outweigh that state.", "The rest of the states lies in shells that aren't named, such as most elements' outer s, or in no orbital, as between the atoms. Most metals' empty p shells aren't projected on, so their neighbours' counts and shares take in part of that weight.", "The empty d shell of Cs isn't projected on, so the other atoms' shares take in part of that weight.", "The d shell of Np is wide enough to take in part of the neighbours' states, so its weight in the filled states can be too high.", "These states are calculated without spin–orbit coupling, which would split Cs 5p and Rb 4p.", "The remaining notes are on the crystal's structure and ground state.", "The ground state's moments on neptunium are the spins alone, without the orbital moments that spin–orbit coupling brings. The real moments on neptunium, and their order, may be quite different, or they may vanish.", "With spin–orbit coupling a gap in r²SCAN+U is usually too narrow, so it needn't be nearer the real one than the gap without.", "r²SCAN+U can choose the wrong magnetic order, or give one to a crystal that really has none."], "caution": "The crystal's structure or ground state is in some doubt; see the notes after the results.", "structure": {"cell": {"a": 6.429, "c": 12.238}, "sites": [["Cs", "2a", 0, 0, 0], ["Cs", "2c", 0, 0.5, 0.25], ["Rb", "2b", 0, 0, 0.5], ["Np", "2d", 0, 0.5, 0.75], ["F", "16j", 0.1941, 0.3009, 0.6462]], "relaxed_in": "r²SCAN+U (U = 1 eV on Np)", "starting_structure": "a calculated one from the Alexandria database"}, "values": {"filled_shells": {"Cs 5p": {"electrons_per_atom": 5.9, "centre_eV": -5.34, "lower_mark_eV": -5.7, "upper_mark_eV": -3.6}, "Rb 4p": {"electrons_per_atom": 6.0, "centre_eV": -7.93, "lower_mark_eV": -8.0, "upper_mark_eV": -7.9}, "Np 6d": {"electrons_per_atom": 1.2, "centre_eV": -3.45, "lower_mark_eV": -4.2, "upper_mark_eV": -3.1}, "Np 5f": {"electrons_per_atom": 3.3, "centre_eV": -1.34, "lower_mark_eV": -3.0, "upper_mark_eV": 0.0}, "F 2p": {"electrons_per_atom": 5.6, "centre_eV": -2.23, "lower_mark_eV": -3.6, "upper_mark_eV": -1.2}}, "shares_within_0.3_eV_of_the_valence_band_top_percent": {"Np 5f": 75, "F 2p": 23, "the rest": 2}, "shares_within_0.3_eV_of_the_conduction_band_bottom_percent": {"Np 5f": 89, "F 2p": 10, "the rest": 1}, "shares_of_the_highest_filled_state_percent": {"Np 5f": 73, "F 2p": 25, "the rest": 2}, "shares_of_the_lowest_empty_state_percent": {"Np 5f": 89, "F 2p": 9, "the rest": 1}, "other_spins_edge_below_the_valence_band_top_eV": 1.04, "other_spins_edge_above_the_conduction_band_bottom_eV": 1.31, "top_and_bottom_have_opposite_spins": false}, "ground_state": {"method": "r²SCAN+U", "program": "dft", "energy_above_hull_meV_per_atom": 0, "magnetic_order": "ferromagnetic", "kind_of_order_is_decided_in_this_method": false}, "notes_on_the_results": {"notes": ["The highest energy at which Cs 5p holds most of the states is −5.17 eV, and the next band begins 1.50 eV above that. The highest energy at which Rb 4p holds most of the states is −7.87 eV, and the next band begins 2.10 eV above that.", "The remaining notes are on the crystal's structure and ground state.", "The magnetic order is undecided, since the lowest states are too close to rank with confidence.", "The electrons with a U may settle in several states, and this is the lowest that a search found in this cell."]}, "run_times": {"this_property": ["r²SCAN+U single point with density of states (12 atoms, 5×5×5 k-mesh, 10×10×10 k-mesh for the density of states, spin-polarised): 1.7 min on 16 vCPUs (Intel Xeon)."]}}